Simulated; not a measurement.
{"series": "Core levels after adsorption of CFx on bare α-Al₂O₃(0001)", "what_changes": "the number of F", "about": "These values are gathered from the members' own records, and the series may have further members that aren't given here. A pair of members is compared in the methods that have both. The methods disagree on it if two put it in opposite orders, each by more than any stated margin, and it's otherwise too close to tell if one is within that margin. Signs are counted likewise. A percentage is null where the mean size is within the margin. Agreement between methods doesn't show that they're right.", "quantities": [{"quantity": "F 1s binding energy from the clean face's vacuum level, in eV", "methods_and_checks": ["Plane-wave PAW DFT in VASP 6.6.1, as the difference of total energies with and without a core hole, corrected on a surface for the hole's periodic images. Each functional takes the same structure, which r²SCAN+rVV10 in our DFT code relaxed, mostly from a learned potential's proposal. Each element's binding energies are tied to one measured line, so the functionals' agreement on their size shows little, and it's their changes between members that test them. The runs have a frozen core, and on our test molecules r²SCAN's 2p shifts of Al, Si, P and S were on average 6 to 7% larger than all-electron PySCF's, by up to 0.6 eV, and some metals' were off by as large a share or more. A small shift whose initial- and final-state parts nearly cancel can be off by a larger one. A member with unlike atoms of an element gives the sort that its note names. Unless the quantity names an element, that atom can be of another element from one member to the next, as the one that binds comes first. Outside metals each face has its own zero, its vacuum level, so a change of binding energy between faces includes that of their potentials, and spectra wouldn't show it as it stands. Members can differ in their site and coverage, and their own records have the known errors."], "members": [{"member": "CF2", "note": "1s of F in CF2, bonded to C; its own record has a doubt; its sort is unchecked against measurements. Its energy was slow to settle, probably as electrons drifted into a level that the hole pulls down, so every functional's value may include some or all of that transfer.", "r²SCAN": 693.61, "HSE06": 693.71, "PBEsol": 693.54}, {"member": "CF4", "note": "1s of F in CF4, bonded to C, and to Al of the surface; its sort is unchecked against measurements", "r²SCAN": 695.23, "HSE06": 695.23, "PBEsol": 695.08}], "agreement": {"margin": 0.1, "all methods": {"on_each_member's_sign": {"agree": 2, "disagree": 0}, "on_each_pair's_order": {"agree": 1, "disagree": 0}}, "HSE06 against r²SCAN": {"on_each_member's_sign": {"agree": 2, "disagree": 0}, "on_each_pair's_order": {"agree": 1, "disagree": 0}, "mean_difference": 0.05, "mean_absolute_difference_as_percent_of_the_mean_size": 0.0, "mean_absolute_difference_in_changes_between_members_as_percent_of_their_mean_size": 6.2}, "PBEsol against r²SCAN": {"on_each_member's_sign": {"agree": 2, "disagree": 0}, "on_each_pair's_order": {"agree": 1, "disagree": 0}, "mean_difference": -0.11, "mean_absolute_difference_as_percent_of_the_mean_size": 0.0, "mean_absolute_difference_in_changes_between_members_as_percent_of_their_mean_size": 4.9}}}, {"quantity": "shift from the substrate's own line, of a surface atom that the species has changed, in eV", "methods_and_checks": ["Plane-wave PAW DFT in VASP 6.6.1, as the difference of total energies with and without a core hole, corrected on a surface for the hole's periodic images. Each functional takes the same structure, which r²SCAN+rVV10 in our DFT code relaxed, mostly from a learned potential's proposal. Each element's binding energies are tied to one measured line, so the functionals' agreement on their size shows little, and it's their changes between members that test them. The runs have a frozen core, and on our test molecules r²SCAN's 2p shifts of Al, Si, P and S were on average 6 to 7% larger than all-electron PySCF's, by up to 0.6 eV, and some metals' were off by as large a share or more. A small shift whose initial- and final-state parts nearly cancel can be off by a larger one. A member with unlike atoms of an element gives the sort that its note names. Unless the quantity names an element, that atom can be of another element from one member to the next, as the one that binds comes first. Outside metals each face has its own zero, its vacuum level, so a change of binding energy between faces includes that of their potentials, and spectra wouldn't show it as it stands. Members can differ in their site and coverage, and their own records have the known errors."], "members": [{"member": "CF2", "note": "2p3/2 of surface Al bonded to 3 O, and to C of the species; its sort is unchecked against measurements", "r²SCAN": 0.0, "HSE06": 0.09, "PBEsol": 0.07}, {"member": "CF4", "note": "2p3/2 of surface Al bonded to 3 O, and to F of the species; its sort is unchecked against measurements", "r²SCAN": 0.4, "HSE06": 0.48, "PBEsol": 0.48}], "agreement": {"margin": 0.1, "all methods": {"on_each_member's_sign": {"agree": 1, "disagree": 0, "too_close_to_tell": 1}, "on_each_pair's_order": {"agree": 1, "disagree": 0}}, "HSE06 against r²SCAN": {"on_each_member's_sign": {"agree": 1, "disagree": 0, "too_close_to_tell": 1}, "on_each_pair's_order": {"agree": 1, "disagree": 0}, "mean_difference": 0.085, "mean_absolute_difference_as_percent_of_the_mean_size": 42.5, "mean_absolute_difference_in_changes_between_members_as_percent_of_their_mean_size": 2.5}, "PBEsol against r²SCAN": {"on_each_member's_sign": {"agree": 1, "disagree": 0, "too_close_to_tell": 1}, "on_each_pair's_order": {"agree": 1, "disagree": 0}, "mean_difference": 0.075, "mean_absolute_difference_as_percent_of_the_mean_size": 37.5, "mean_absolute_difference_in_changes_between_members_as_percent_of_their_mean_size": 2.5}}}]}